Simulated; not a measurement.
{"formula": "TiO2", "space_group": "I4_1/amd", "property": "point defect", "of": {"defect": "Fe on Ti's site"}, "method": {"name": "HSE06 supercell at one k-point, with the atoms relaxed from where r²SCAN left them after a search in PBEsol, and corrected for its size", "program": "VASP 6.6.1, with our DFT code for the band gap and the permittivities, and pydefect 0.10.1 for the correction", "known_error": "Twelve levels of V to Ni in five semiconductors, none an oxide or halide, lay 0.2 eV too near the valence band on average and up to 0.75; those tests had no relaxation in the hybrid. This method failed a later check on 3d metals on a host atom's site, though it would have passed without the cases in Ge. It missed 10 of 29 measured levels, and we allowed at most a fifth. With each missed one put at a band edge, it was off by 22% of the gap on average, and a guess of mid-gap by 22%. That leaves out 16 more, which it hadn't settled or hadn't been run for. Of the 14 in hosts other than Ge it missed 1, and was off by 9%, against that guess's 22%."}, "notes": ["Charges from +2 to −4 were calculated, in a supercell of 72 atoms whose images lie 9.6 Å apart. There, at one mean-value k-point, away from Γ, VASP relaxed 37 defect structures with PBEsol, and then, with r²SCAN, the best at each charge that the defect held. A relaxation stops, often at its first step in the second functional, once it is predicted to gain under 4 meV more in the first or 8 meV in the second, and that gain is counted. One that runs out of steps may have up to 50 meV left. The size correction (after Kumagai and Oba) uses a static permittivity of 27 to 57 by axis.", "Only the nearest neighbours are listed, so longer bonds may be left out.", "The remaining notes are on the crystal's structure and ground state.", "The gap in r²SCAN is typically 20 to 30% too narrow, by our tests."], "caution": "Some of these results are doubtful; see the notes after them.", "values": {"host_band_gap_eV": 3.68, "stable_charges": [2, 1, 0, -1, -2], "transition_levels": [{"charges": "+2/+1", "above_valence_band_eV": 0.77, "below_conduction_band_eV": 2.9}, {"charges": "+1/0", "above_valence_band_eV": 0.84, "below_conduction_band_eV": 2.84}, {"charges": "0/-1", "above_valence_band_eV": 0.96, "below_conduction_band_eV": 2.71}, {"charges": "-1/-2", "above_valence_band_eV": 3.52, "below_conduction_band_eV": 0.16}], "capture_of_a_carrier": {"charge_before": 0, "captures": "electron", "zero_phonon_line_eV": 2.71, "relaxation_energy_eV": 1.13, "mean_phonon_energy_meV": 78, "huang_rhys_factor": 14.4, "classical_barrier_to_nonradiative_capture_eV": 0.55, "emission_peak_if_radiative_eV": 1.58, "emission_width_at_300_K_eV": 0.74}}, "structure": {"origin_choice": 2, "cell": {"a": 3.778, "c": 9.583}, "sites": [["Ti", "4a", 0, 0.75, 0.125], ["O", "8e", 0, 0.25, 0.0823]], "relaxed_in": "r²SCAN", "starting_structure": "a measured one from the Crystallography Open Database"}, "ground_state": {"method": "r²SCAN", "program": "our DFT code", "energy_above_hull_meV_per_atom": 0, "magnetic_order": "none"}, "notes_on_the_results": {"notes": ["VASP then relaxed the perfect cell and five of the defect's structures in HSE06, on the same lattice. The perfect cell's atoms moved by up to 0.01 Å, which gained 0.04 eV, and the defect's structures were given the same moves beforehand. The valence-band top is the perfect cell's highest level, moved by r²SCAN's step from its k-point to the true top. The gap of 3.68 eV is HSE06's by our DFT code on r²SCAN's structure, plus the 0.04 eV by which relaxing widened it at the cell's k-point.", "With r²SCAN, VASP also ran the states that are stable or nearly so in a larger supercell, of 144 atoms whose images lie 12.2 Å apart, but at a charge of −2, a carrier that was held in the first cell didn't stay localised there. So they all keep the first cell's energies, of which that state's is less sure than usual.", "As the Fermi level rises through the gap, the defect's charge goes from +2 to +1, then 0, then −1, then −2. (+2/+1) lies 0.77 eV above the valence-band top and 2.90 eV below the conduction-band bottom. (+1/0) lies 0.84 eV above the valence-band top and 2.84 eV below the conduction-band bottom. (0/−1) lies 0.96 eV above the valence-band top and 2.71 eV below the conduction-band bottom. (−1/−2) lies 3.52 eV above the valence-band top and 0.16 eV below the conduction-band bottom.", "Counting from the valence-band top, the study from r²SCAN's energies, in HSE06's gap of 3.64 eV on r²SCAN's structure, has (+1/0) at 1.48 eV; (0/−1) at 1.54 eV; (−1/−2) at 3.38 eV.", "At a charge of −2, with four unpaired electrons and 93% of the atoms' spin on one Fe, it has 6 O at 2.03 to 2.12 Å, where Ti had 6 O at 1.93 to 1.98 Å. At a charge of −1, with five unpaired electrons and 86% of the atoms' spin on one Fe, it has 6 O at 1.97 to 2.06 Å, where Ti had 6 O at 1.93 to 1.98 Å. At a charge of 0, with four unpaired electrons and 90% of the atoms' spin on one Fe, it has 6 O at 1.84 to 1.97 Å, where Ti had 6 O at 1.93 to 1.98 Å. At a charge of +1, with three unpaired electrons and 96% of the atoms' spin on one Fe, it has 6 O at 1.86 Å, where Ti had 6 O at 1.93 to 1.98 Å. At a charge of +2, with four unpaired electrons and 70% of the atoms' spin on one Fe, it has 6 O at 1.79 to 1.90 Å, where Ti had 6 O at 1.93 to 1.98 Å.", "The defect's own relaxation in HSE06 gained 0.41 eV at +2, 0.01 eV at +1, 0.01 eV at 0, 0.02 eV at −1 and 0.19 eV at −2.", "At a charge of 0 the defect can capture an electron from the conduction-band bottom, which frees 2.71 eV. The atoms then move, by 1.9 amu^½ Å in mass-weighted distance, and give 1.13 eV to phonons, so the emission peaks at 1.58 eV. Of that relaxation, 0.32 eV is the correction for the cell's size, mostly for the ions' polarisation beyond it. The motion and its forces are only those within the cell. By the forces that set off that motion, the phonons' mean energy is 78 meV, and so the Huang–Rhys factor is 14. That makes the band 0.70 eV wide at half its height in the cold, and 0.74 eV at 300 K. The two states' parabolas cross 0.55 eV up, which is the classical barrier to capture without light. Any error in HSE06's gap passes into these energies. Stiff modes rule the phonons' mean energy, so the Huang–Rhys factor is a lower bound. This isn't the light of a transition within Fe's own d or f shells, which wasn't calculated. In our one test, HSE06 put the emission of C in GaN 0.6 eV too low.", "Where Fe has a partly filled d or f shell, its levels are less sure, since its starting structures and spins come from semilocal functionals, and a hybrid too can misplace such a shell. That near the conduction-band bottom, and at so high a charge, (−1/−2) may not lie in the gap at all, given the error of the correction for the cell's size.", "The charges +1 and 0 are stable by 0.06 eV at most, which is within this method's error, so they may not all be stable. The study in r²SCAN doesn't count a charge of +2, since a carrier is too loosely held there. By that study one hole traps itself in the perfect crystal, and gains 0.35 eV. So the last hole may belong or pass to the host, and that charge may not be stable. In such a compound of Ti, HSE06's gap may be too wide as well as too narrow, and the levels' depths err with it.", "The functionals r²SCAN and HSE06 agree that this defect can turn positive (a donor level) or negative (an acceptor level), but not on its charges: in r²SCAN it is stable at a charge of +1, 0, −1 and −2; in HSE06 at +2, +1, 0, −1 and −2. A level counts here however deep it is, and needn't dope the crystal. In r²SCAN a state at a disputed charge isn't counted, so that difference may not be real. Further charges may be stable in r²SCAN. Of the levels that can be compared, (+1/0) differs most: r²SCAN and HSE06 put it 41% and 23% of the way up their gaps, and differ by 18% of the gap. These results aren't independent: the hybrid starts from r²SCAN's structures and spins and tries no other charge, and r²SCAN takes HSE06's band edges. The defect wasn't calculated in DD-RSH-CAM."]}, "run_times": {"this_property": ["Our DFT code, r²SCAN single point (6 atoms, 147 k-points): 3 s on 4 vCPUs (AMD EPYC).", "Our DFT code, HSE06 single point with band energies (6 atoms, 147 k-points, bands at 5 k-points): 23 s on 16 vCPUs (AMD EPYC).", "Our DFT code, r²SCAN single point with band energies (6 atoms, 243 k-points, bands at 4 k-points): 7 s on 4 vCPUs (AMD EPYC).", "Our DFT code, r²SCAN DFPT Γ-point phonons, permittivity and Born charges with their ground state (6 atoms, 200 k-points, further k-points of its own for the field's response): 23 s on 4 vCPUs (Intel Xeon).", "pydefect, finite-size charge corrections, 44 runs: 2 to 4 s each on 4 vCPUs, summing to 1.9 min.", "Its runs, timed or not, include those on the perfect crystal, and the semilocal search for the defect's structures."]}}